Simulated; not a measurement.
{"formula": "Y6ScZn2", "space_group": "C2/m", "property": "electric field gradients and quadrupole couplings", "method": {"name": "r²SCAN", "program": "dft", "known_error": "In our tests on 74 crystals, none a known magnet or with a U, 83 quadrupole couplings lay typically 10% from the measured ones, but small ones can be far off, and in four salts with nearly degenerate d orbitals Fe's Mössbauer splittings were mostly 1.6 to 3 times too large."}, "notes": ["The gradients are for atoms at rest. Vzz is the tensor's principal value of largest size. A coupling is the size of eQVzz/h, for the isotope's tabulated quadrupole moment Q (Stone, IAEA, INDC(NDS)-0833, 2021). A site's number counts its element's sites in the structure's order.", "The gradients are those of the magnetic state, whose order, uneven filling of the orbitals or slight distortion can give a site a gradient or an asymmetry that the structure's symmetry forbids. Where it makes a site's atoms differ, the largest is given. An NQR line leaves out the hyperfine field of that order, which would split it."], "caution": "Some of these results are doubtful; see the notes after them.", "values": {"sites": {"Y1": {"Vzz_1e21_V_per_m2": 8.18, "asymmetry": 0.15}, "Y2": {"Vzz_1e21_V_per_m2": 8.86, "asymmetry": 0.13}, "Y3": {"Vzz_1e21_V_per_m2": -3.22, "asymmetry": 0.15}, "Sc": {"Vzz_1e21_V_per_m2": -1.35, "asymmetry": 0.58, "Vzz_axis": "at 81° to its shortest bond (to Zn)", "isotope": "45Sc", "quadrupole_coupling_size_MHz": 7.19, "highest_NQR_line_MHz": 1.49}, "Zn": {"Vzz_1e21_V_per_m2": -0.77, "asymmetry": 1.0, "isotope": "67Zn", "quadrupole_coupling_size_MHz": 2.27, "highest_NQR_line_MHz": 0.599}}}, "structure": {"cell": {"a": 12.284, "b": 3.611, "c": 11.996, "beta": 111.9}, "sites": [["Y", "4i", 0.0413, 0, 0.3141], ["Y", "4i", 0.3171, 0, 0.1206], ["Y", "4i", 0.3317, 0, 0.4077], ["Sc", "2a", 0, 0, 0], ["Zn", "4i", 0.3466, 0, 0.816]], "relaxed_in": "r²SCAN", "starting_structure": "a calculated one from the Alexandria database"}, "ground_state": {"method": "r²SCAN", "program": "dft", "energy_above_hull_meV_per_atom": 67, "magnetic_order": "ferromagnetic"}, "notes_on_the_results": {"notes": ["At Y1, Y2, Y3 and Zn, a coarser mesh of k-points may change the gradient by up to a quarter, or by 0.04 × 10²¹ V/m² where it is small.", "Where the asymmetry is near 1, Vzz's sign and axis say little.", "The remaining notes are on the crystal's structure and ground state.", "DFT often gives a metal weak moments that the real one lacks, so this one's may not be real."]}, "run_times": {"this_property": ["r²SCAN single point with electric field gradients, 2 runs (9 atoms, spin-polarised): 2.1 min (864 k-points) and 3.3 min (1,800 k-points) on 16 vCPUs (AMD EPYC)."]}}